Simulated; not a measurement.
{"formula": "Tl3BeCl5", "space_group": "I4/mcm", "property": "Bader charges", "method": {"name": "r²SCAN+rVV10, with Bader's analysis of the density", "program": "our DFT code", "known_error": "In our tests on over 100 crystals, our DFT code's and VASP's mean charges of an element differed by 0.01 e in the median, and by about 0.3 e at most, in perchlorates, where our DFT code's match a calculation with all the electrons."}, "notes": ["Sites are numbered by element in the order of the structure's list, and are given only where an element's atoms differ by 0.05 e or more.", "A Bader charge is not an oxidation state: in a salt it's usually smaller, and in an alloy it also counts how the atoms share the space.", "Our own script averages the atoms' charges, and gives any maximum of the density on a bond between two like atoms of a non-metal or metalloid to those atoms.", "The values leave out spin–orbit coupling.", "The remaining notes are on the crystal's structure and ground state.", "Without spin–orbit coupling, the gap in r²SCAN+rVV10 of a halide of Tl or Pb is typically about 10% too narrow.", "With spin–orbit coupling a gap in r²SCAN+rVV10 is usually too narrow, so it needn't be nearer the real one than the gap without."], "values": {"mean_charges_e": {"Tl": 0.76, "Be": 1.72, "Cl": -0.8}, "charges_of_unlike_sites_e": {"Cl1": -0.73, "Cl2": -0.82}, "mean_basin_volumes_Å3": {"Tl": 29.3, "Be": 1.8, "Cl": 29.0}}, "structure": {"cell": {"a": 8.385, "c": 13.364}, "sites": [["Tl", "4a", 0, 0, 0.25], ["Tl", "8h", 0.1619, 0.6619, 0], ["Be", "4b", 0, 0.5, 0.25], ["Cl", "4c", 0, 0, 0], ["Cl", "16l", 0.1387, 0.6387, 0.3386]], "relaxed_in": "r²SCAN+rVV10", "starting_structure": "a calculated one from the Alexandria database"}, "ground_state": {"method": "r²SCAN+rVV10", "program": "our DFT code", "energy_above_hull_meV_per_atom": 0, "magnetic_order": "none"}, "run_times": {"this_property": ["Our DFT code, r²SCAN+rVV10 single point with Bader charges (18 atoms, 5×5×5 k-mesh): 8 s on 16 vCPUs (AMD EPYC)."]}}